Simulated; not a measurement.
{"formula": "NaNd3GeS7", "space_group": "P6_3", "property": "surface energy and band edges", "of": {"face": "(1 0 -1 0)", "termination": "half a plane of Na, with S at 0.81 Å beneath it as cut"}, "method": {"name": "r²SCAN on a slab, with HSE06 for the band edges that are marked so", "program": "our DFT code", "known_error": "In our tests on ten faces, ionisation energies were on average 0.4 eV off in HSE06 and 0.8 in r²SCAN, and up to 1.1 and 1.7 too low (MgO), and seven faces' affinities 0.3 and 0.4 eV off on average, and up to 0.9 and 1.2; the surface energy is untested."}, "notes": ["The cut leaves half of one plane on each side, and a face that ends in a whole plane can have very different values.", "The cut breaks 10.0 Na–S (2.74 to 2.75 Å) and 10.0 Nd–S (2.90 to 3.05 Å) bonds per nm², for the two new faces together.", "The band edges leave out the 4f levels of Nd, which may really lie in the gap and set the ionisation energy or the affinity.", "The slab is bare and stoichiometric. A learned potential (PET-OMat) chose its cut and starting positions, from which r²SCAN relaxed it, with its middle held. A reconstruction may have been missed.", "The remaining notes are on the crystal's structure and ground state.", "Nd is calculated as trivalent, with its 4f electrons held in the core, so their moment and levels are left out. Its PAW file is pslibrary's, regenerated with an added f projector that was set by agreement with VASP.", "The gap in r²SCAN is usually too narrow, but the 4f levels that are left out, above all Pr's and Tb's, can really lie inside a wide gap, and make the real one narrower still."], "structure": {"cell": {"a": 10.282, "c": 5.846}, "sites": [["Na", "2a", 0, 0, 0], ["Nd", "6c", 0.127, 0.3603, 0.2702], ["Ge", "2b", "1/3", "2/3", 0.8542], ["S", "2b", "1/3", "2/3", 0.4806], ["S", "6c", 0.0915, 0.2576, 0.7482], ["S", "6c", 0.1075, 0.5874, 0.0082]], "relaxed_in": "r²SCAN", "starting_structure": "a calculated one from the Materials Project", "slab": {"atoms": 72, "thickness_A": 26.7, "surface_cell": {"a": 5.85, "b": 10.28, "gamma": 90.0}}}, "values": {"surface_energy_J_per_m2": 0.66, "ionisation_energy_eV": 4.26, "electron_affinity_eV": 1.9, "ionisation_energy_hse06_eV": 4.63, "electron_affinity_hse06_eV": 1.71, "gap_at_face_eV": 2.36, "tensile_surface_stress_averaged_over_directions_N_per_m": 0.7, "outer_atoms_move_out_from_slab_middle_A": {"Na": 0.19}}, "ground_state": {"method": "r²SCAN", "program": "our DFT code", "energy_above_hull_meV_per_atom": 3, "magnetic_order_without_4f_moments": "none"}, "notes_on_the_results": {"notes": ["Another cut of this face gives 0.69 J/m²."]}, "run_times": {"this_property": ["The learned potential PET-OMat, first guess at the structure, which DFT may not use (24 atoms): 9 s on 4 vCPUs (AMD EPYC).", "The learned potential PET-OMat, screening and relaxations of candidate slabs, 4 runs (at most 128 atoms): from 78 s (1 face) to 7.2 min (13 faces) on 16 vCPUs (AMD EPYC), summing to 13 min.", "Our DFT code, r²SCAN relaxation in a fixed cell, 10 runs (cell with vacuum): from 25 s (48 atoms, 4 k-points, 6 steps) to 99 s (72 atoms, 9 k-points, 8 steps) on 16 vCPUs (AMD EPYC), summing to 8.1 min.", "Our DFT code, r²SCAN single point, 23 runs: from 14 s (48 atoms, 6 k-points, cell with vacuum) to 13 min (120 atoms, 30 k-points, cell with vacuum) on 16 vCPUs (AMD EPYC), summing to 45 min.", "Our DFT code, r²SCAN single point, 7 runs: from 15 s (24 atoms, 20 k-points) to 42 s (48 atoms, 4 k-points, cell with vacuum) on 4 vCPUs (AMD EPYC), summing to 3.5 min.", "Our DFT code, r²SCAN single point with band energies, 5 runs (72 atoms, cell with vacuum): from 55 s (9 k-points, bands at 6 k-points) to 2.6 min (8 k-points, bands at 18 k-points) on 16 vCPUs (AMD EPYC), summing to 9.0 min.", "Our DFT code, r²SCAN single point with band energies, 2 runs (24 atoms, bands at 1 k-point): 15 s (16 k-points) and 25 s (36 k-points) on 4 vCPUs (AMD EPYC).", "Our DFT code, HSE06 single point with band energies (24 atoms, 36 k-points, bands at 3 k-points): 3.6 min on 32 vCPUs (AMD EPYC).", "Our DFT code, HSE06 single point, 5 runs (48 atoms, cell with vacuum): from 12 min (3 k-points) to 35 min (6 k-points) on 16 vCPUs (AMD EPYC), summing to 99 min.", "Together these used 49 vCPU-hours.", "These runs were for 8 cuts of its faces together."]}}